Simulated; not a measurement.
{"formula": "CaAl2O(BO3)2", "space_group": "R-3c", "property": "lattice thermal conductivity", "of": {"temperature_K": 600}, "method": {"name": "the phonons' Boltzmann equation with three-phonon, four-phonon and isotope scattering, and wave-like tunnelling between branches, on forces from r²SCAN", "program": "The DFT code, phono3py 4.13 and FourPhonon 1.3, with our own scripts for the force constants", "known_error": "In our test of r²SCAN near 300 K on 7 crystals with such strongly damped phonons, it was typically a factor of 1.4 from the measured value, and mostly too low."}, "notes": ["The crystal is taken as perfectly ordered, and any mixing of its elements on one kind of site, as in a solid solution, would usually lower the conductivity, and greatly if their masses differ widely.", "The conductivity is a mean over directions, for the perfect lattice as it is at 0 K, whether or not that survives to this temperature.", "The force constants were fitted to the forces in 58 randomly displaced supercells, with Born charges found by perturbation theory with r²SCAN.", "The strongest bonds set the cubic forces' share, which says little of a loosely held atom.", "The carriers' medians are weighted by the heat that each mode carries, and that of the free path needn't be the product of the other two. These medians follow whichever modes still carry the heat, so more scattering can raise them.", "Branches are counted from the lowest at each wavevector.", "The phonons' mesh has 243 wavevectors, and a listed mode's share of the heat is that of all its equivalent wavevectors together. The modes nearest Γ also stand for the longer waves that the mesh misses, so their shares, and those of the lowest frequencies, depend on the mesh. The four-phonon rates are sampled at random, so the lifetime and share of a mode that is scattered mostly that way can be far off.", "Tunnelling between branches is in the conductivity, and is left out of the shares of the heat and of the medians.", "The grains' walls are taken to scatter every phonon. The values by axis within one grain have the bulk crystal's tunnelling.", "An element's sites are numbered in the order in which the structure lists them.", "Wavevectors q are in the reciprocal axes of the conventional cell.", "The remaining notes are on the crystal's structure and ground state.", "The gap in r²SCAN is typically 20 to 30% too narrow, by our tests."], "caution": "Some of these results are doubtful; see the notes after them.", "structure": {"cell": {"a": 4.821, "c": 46.675}, "sites": [["Ca", "6b", 0, 0, 0], ["Al", "12c", 0, 0, 0.2141], ["B", "12c", 0, 0, 0.1343], ["O", "6a", 0, 0, 0.25], ["O", "36f", 0.0316, 0.4032, 0.0314]], "relaxed_in": "r²SCAN", "starting_structure": "a calculated one from the Materials Project"}, "values": {"conductivity_W_per_m_K": 2.3, "conductivity_by_axis_W_per_m_K": {"a": 2.4, "b": 2.4, "c": 2.0}, "isotopically_pure_conductivity_W_per_m_K": 2.3, "conductivity_in_100_nm_grains_W_per_m_K": 2.1, "conductivity_by_axis_within_one_100_nm_grain_W_per_m_K": {"a": 2.3, "b": 2.3, "c": 1.9}, "frequency_below_which_heat_is_carried_in_100_nm_grains_cm-1": {"50%": 127, "90%": 375}, "percent_of_heat_by_the_lowest_three_branches_in_100_nm_grains": 30, "lattice_thermal_diffusivity_mm2_per_s": 0.85, "isochoric_heat_capacity_MJ_per_m3_K": 2.65, "heat_carriers": {"median_free_path_nm": 2.2, "median_speed_km_per_s": 3.2, "median_lifetime_ps": 0.75, "percent_of_heat_capacity_that_carries_half_the_heat": 3.0}, "frequency_below_which_heat_is_carried_cm-1": {"50%": 118, "90%": 355}, "percent_of_heat_by_frequency_cm-1": {"0 to 100": 45, "100 to 200": 31, "200 to 300": 10, "300 to 400": 6, "400 to 500": 3, "500 to 600": 2, "over 600": 3}, "percent_of_heat_by_branch": {"1": 16, "2": 6, "3": 10, "4": 7, "5": 5, "6": 3, "7 to 72": 52}, "modes_that_carry_the_most_heat": [{"branch": 3, "at": "q = (1/9, 0, 1)", "equivalent_wavevectors": 6, "frequency_cm-1": 54, "speed_km_per_s": 4.9, "lifetime_ps": 5.8, "percent_of_heat": 5.1}, {"branch": 1, "at": "q = (1/9, 0, 0)", "equivalent_wavevectors": 6, "frequency_cm-1": 27, "speed_km_per_s": 3.3, "lifetime_ps": 9.0, "percent_of_heat": 4.3}, {"branch": 1, "at": "q = (0, 1/9, 1)", "equivalent_wavevectors": 6, "frequency_cm-1": 47, "speed_km_per_s": 4.6, "lifetime_ps": 5.0, "percent_of_heat": 3.8}, {"branch": 5, "at": "q = (0, 0, 1)", "equivalent_wavevectors": 2, "frequency_cm-1": 58, "speed_km_per_s": 8.1, "lifetime_ps": 3.4, "percent_of_heat": 2.8}, {"branch": 2, "at": "q = (1/9, 0, 1)", "equivalent_wavevectors": 6, "frequency_cm-1": 54, "speed_km_per_s": 3.8, "lifetime_ps": 4.8, "percent_of_heat": 1.8}, {"branch": 1, "at": "q = (1/9, 1/9, 0)", "equivalent_wavevectors": 6, "frequency_cm-1": 48, "speed_km_per_s": 3.4, "lifetime_ps": 5.0, "percent_of_heat": 1.8}, {"branch": 4, "at": "q = (1/9, 1/9, 1)", "equivalent_wavevectors": 12, "frequency_cm-1": 87, "speed_km_per_s": 3.7, "lifetime_ps": 2.5, "percent_of_heat": 1.7}, {"branch": 3, "at": "q = (0, 1/9, 1)", "equivalent_wavevectors": 6, "frequency_cm-1": 59, "speed_km_per_s": 4.3, "lifetime_ps": 3.2, "percent_of_heat": 1.5}], "heat_capacity_weighted_anharmonic_linewidth_percent_of_frequency": 5.4, "that_linewidth_without_four_phonon_scattering_percent": 3.2, "cubic_forces_at_classical_thermal_displacements_percent_of_harmonic": 19, "four_phonon_percent_of_heat_carrying_phonons_scattering": 39, "tunnelling_percent_of_conductivity": 36}, "ground_state": {"method": "r²SCAN", "program": "dft", "energy_above_hull_meV_per_atom": 20, "magnetic_order": "none"}, "notes_on_the_results": {"notes": ["The conductivity would be 66% higher without four-phonon scattering, and unchanged in the relaxation-time approximation.", "Our own correction for the longest sound waves, which phono3py's mesh samples poorly, gives 6% of the conductivity.", "Tunnelling isn't calculated again for the mean values without four-phonon scattering, with one isotope of each element and in grains, but is held at 0.82 W/(m K).", "By the fitted force constants, the lowest optical mode at Γ is 33 cm⁻¹, moving the atoms mostly perpendicular to c, with 54% of its kinetic energy on O (54% on O2), 18% on Ca, 18% on Al and 10% on B; and the lowest mode of the waves that double the cell, at q = (0, 0, 3/2), is 25 cm⁻¹, moving the atoms mostly perpendicular to c, with 51% of its kinetic energy on O (48% on O2), 21% on Al, 18% on Ca and 10% on B. Under 40 cm⁻¹ the fit can be off by tens of cm⁻¹, and can hide a weak instability.", "At 600 K its phonons are strongly damped. Heat then also shifts their frequencies, which is left out, and can change the value by a third or more.", "A separate calculation of its harmonic spectrum, by frozen waves, found no imaginary mode at its own wavevectors."]}, "run_times": {"this_property": ["Drawing of randomly displaced supercells: 2 s on 4 vCPUs (Intel Xeon).", "r²SCAN single point, 52 runs: from 8 s (96 atoms, 4 k-points) to 18 s (72 atoms, 16 k-points) on 16 vCPUs (AMD EPYC), summing to 9.4 min.", "r²SCAN single point, 10 runs (72 atoms, 3 k-points): 12 to 23 s each on 4 vCPUs (AMD EPYC), summing to 3.0 min.", "r²SCAN DFPT permittivity and Born charges with their ground state (24 atoms, 49 k-points, further k-points of its own for the field's response): 16 s on 16 vCPUs (AMD EPYC).", "phono3py and FourPhonon, phonon Boltzmann transport with three-phonon scattering and randomly sampled four-phonon processes, after a fit of force constants to given forces (24 atoms, 243 three-phonon q-points): 4.4 min on 16 vCPUs (Intel Xeon).", "Together these used 4.0 vCPU-hours."]}}